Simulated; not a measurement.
{"formula": "Ca3Fe4Ge4", "space_group": "I-43m", "property": "magnetic ground state among collinear orders", "method": {"name": "r²SCAN", "program": "dft", "known_error": "On metals of V to Ni other than oxides and halides in our tests, it told rightly whether a magnet has a net moment or is an antiferromagnet in 82 of 96, made strong magnets' net moments 14% too large on average, and gave moments to 13 of 22 that have no magnetic order. Its competing phases and elements may have used any of our builds. Put on one zero, their energies agreed within 0.13 meV per atom in nine of ten, but about one magnetic run in fifty ended in another state."}, "notes": ["The moments are spins alone, and a site's is that within a sphere whose radius is about 0.4 of its atom's shortest bond.", "r²SCAN puts the magnetic metals Cr, Fe and Co too low in energy beside many of their compounds, so one that has been made can seem unstable, most of all where that element is among its competing phases.", "Plain r²SCAN's moments in the antiferromagnetic metals that we tested were about right where the measured ones are large, but 1 to 2 μB too high where those are about 2 μB or less. Plain r²SCAN also gives moments, small or large, to many metals that have no magnetic order."], "caution": "Some of these results are doubtful; see the notes after them.", "structure": {"cell": {"a": 7.477}, "sites": [["Ca", "6b", 0, 0.5, 0.5], ["Fe", "8c", 0.119, 0.119, 0.119], ["Ge", "8c", 0.3033, 0.3033, 0.3033]], "relaxed_in": "r²SCAN", "starting_structure": "a calculated one from the Alexandria database"}, "values": {"magnetic_order": "antiferromagnetic", "kind_of_order_is_decided_in_this_method": false, "net_moment_μB_per_formula_unit": 0.0, "site_moments_μB": {"Fe": [2.65, -2.65]}, "list_of_orders": [{"order": "the ground state's order (spins opposed in none of the Fe–Fe pairs at 2.48 Å and all at 4.69 Å)", "energy_meV_per_magnetic_atom": -35}, {"order": "spins opposed in none of the Fe–Fe pairs at 2.48 Å and half at 4.69 Å", "energy_meV_per_magnetic_atom": -1.7}, {"order": "parallel spins", "energy_meV_per_magnetic_atom": 0}, {"order": "spins opposed in half of the Fe–Fe pairs at 2.48 Å and half at 4.69 Å", "energy_meV_per_magnetic_atom": 31}]}, "ground_state": {"method": "r²SCAN", "program": "dft", "energy_above_hull_meV_per_atom": 99}, "notes_on_the_results": {"notes": ["By their coarse meshes of k-points, the list's energies can be several meV off.", "The magnetic order is undecided, since the lowest states are too close to rank with confidence. One of them has a net moment of 5.9 μB per formula unit, and the values are for another. Spins are parallel out to 2.52 Å, and opposed in all of the Fe–Fe pairs at 4.65 Å and in none at 5.97 Å. The spins form (100) layers 1.8 to 2.0 Å apart, two up and two down.", "This is the lowest state found from eight collinear starts. The list's distances and energies, per Fe, are from rougher runs with fewer k-points, on the structure relaxed from parallel spins. With the two compared states relaxed and with the full k-points, this state lies 42 meV per Fe below parallel spins. The list leaves out further states, from +35 up."]}}